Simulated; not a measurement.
{"formula": "CuCoF4", "space_group": "Cmmm", "property": "lattice thermal conductivity", "of": {"temperature_K": 300}, "method": {"name": "harmonic phonons by finite displacements in r²SCAN+U", "program": "Our DFT code for the forces and phonopy 4.13 for the interpolation, with our own scripts for the force constants and sums", "known_error": "In our tests of r²SCAN, 11 of 136 crystals with a measured structure had an imaginary mode, and in 7 crystals whose lowest mode was at 20i to 73i cm⁻¹, VASP's lay within 9 cm⁻¹ of it."}, "notes": ["The remaining notes are on the crystal's structure and ground state.", "r²SCAN+U can choose the wrong magnetic order, or give one to a crystal that really has none."], "caution": "Some of these results are doubtful; see the notes after them.", "structure": {"cell": {"a": 6.597, "b": 6.375, "c": 3.243}, "sites": [["Cu", "2a", 0, 0, 0], ["Co", "2c", 0.5, 0, 0.5], ["F", "4h", 0.2002, 0, 0.5], ["F", "4i", 0, 0.2969, 0]], "relaxed_in": "r²SCAN+U (U = 2.3 eV on Co)", "starting_structure": "a calculated one from the Open Quantum Materials Database"}, "values": {"conductivity_W_per_m_K": null}, "ground_state": {"method": "r²SCAN+U", "program": "our DFT code", "energy_above_hull_meV_per_atom": 19, "magnetic_order": "ferrimagnetic"}, "notes_on_the_results": {"notes": ["No conductivity was calculated, since the Boltzmann equation needs every phonon to be real.", "There are imaginary modes at 4 of the 9 wavevectors that were calculated. The lowest calculated mode is 163i cm⁻¹ at Γ. It has 100% of its kinetic energy on F, and moves the atoms mostly along c. F moves furthest. So the crystal would distort at 0 K, unless zero-point motion prevents it. Heat can make such a structure stable, which harmonic phonons can't show.", "The remaining notes are on the crystal's structure and ground state.", "The crystal has moments on Cu, which has no U, and in our tests on such compounds the gap in r²SCAN+U was typically a third of HSE06's."]}, "run_times": {"this_property": ["Our DFT code, r²SCAN+U single point (6 atoms, 1,024 k-points, spin-polarised): 35 s on 4 vCPUs (AMD EPYC).", "Our DFT code, r²SCAN+U single point, 42 runs (spin-polarised): from 30 s (6 atoms, 1,024 k-points) to 3.2 min (24 atoms, 256 k-points) on 16 vCPUs (AMD EPYC), summing to 60 min.", "Our DFT code, PBEsol+U single point, 5 runs (6 atoms, spin-polarised): from 6 s (64 k-points, light settings) to 12 s (512 k-points) on 4 vCPUs (AMD EPYC), summing to 40 s.", "Our DFT code, PBEsol+U search for the lowest filling of the orbitals, 2 runs (6 atoms, 54 k-points, spin-polarised, light settings): 4 to 17 s each on 4 vCPUs (AMD EPYC).", "Our DFT code, PBEsol+U relaxation (6 atoms, 128 k-points, spin-polarised, 6 steps): 12 s on 4 vCPUs (AMD EPYC).", "Our DFT code, PBEsol+U single point with band energies, 2 runs (6 atoms, 512 k-points, spin-polarised): 13 s (bands at 15 k-points) and 19 s (bands at 154 k-points) on 4 vCPUs (AMD EPYC).", "Our DFT code, PBEsol+U DFPT permittivity and Born charges with their ground state (6 atoms, 216 k-points, further k-points of its own for the field's response, spin-polarised): 59 s on 16 vCPUs (AMD EPYC).", "phonopy, phonon spectrum and thermal properties from given force constants (6 atoms): 2 s on 4 vCPUs (Intel Xeon).", "phonopy, phonon density of states from given force constants (6 atoms): 1 s on 4 vCPUs (Intel Xeon).", "Together these used 17 vCPU-hours."]}}